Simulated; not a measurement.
{"step": "Ge–H + H in a bond of the channel → bare Ge + H₂, in a cell of charge −1", "site": "a dangling bond on Ge, backed by two Si and one Ge", "place": "0.9 Å into the Si₀.₂₅Ge₀.₇₅ from interface 1, relaxed Si₀.₂₅Ge₀.₇₅(001) under SiO₂", "stack": "SiO₂ on relaxed Si₀.₂₅Ge₀.₇₅(001)", "series": ["H that takes the H off one passivated site (at H106, a dangling bond on Ge, backed by two Si and one Ge) in a stack of SiO₂ on relaxed Si₀.₂₅Ge₀.₇₅(001), by that H", "the step X–H + H in a bond of the channel → bare X + H₂, in a cell of charge −1 (X is the site's own atom), at the dangling bonds in a stack of SiO₂ on relaxed Si₀.₂₅Ge₀.₇₅(001)", "X–H + H in a bond of the channel → bare X + H₂, in a cell of charge −1 (X is the site's own atom), at the dangling bond that H106 leaves in a stack of SiO₂ on relaxed Si₀.₇₅Ge₀.₂₅(001), and in stacks of the same bonding, by the channel's share of Ge"], "model": "The clean cell has 212 atoms and is 11.2 × 11.2 Å in the plane. It repeats 18 Å of Si₀.₂₅Ge₀.₇₅ and 12 Å of amorphous SiO₂, with no vacuum. In the plane the Si₀.₂₅Ge₀.₇₅ has r²SCAN's lattice constant (a = 5.611 Å). The alloy is ordered, but its atoms that bond to the film's anions are all Si, and those that bear H are Ge. Its band edges are those of a 16-atom cell of another order, which in r²SCAN lay within 0.06 eV (about 10% of the gap) of the mean of six random 64-atom ones. The film is one small, fully bonded network of about 2.2 g/cm³, which stands in for the glass. The channel's atoms with one, two and three bonds to O number 5, 2 and 1 at interface 1, and 4, 3 and 2 at interface 2. The cell has the bonds of a model of SiO₂ on relaxed Si₀.₅Ge₀.₅(001). That is one of 48 networks that were annealed by switching bonds under a model of springs, with four H atoms on chosen sorts of site. The learned potential PET-MAD relaxed the lowest, and r²SCAN chose among eight for a low energy, a clean gap, a small field in the channel and a usual density. The cell was aged until 47 anneals and pushes with PET-MAD proposed nothing that r²SCAN put 0.01 eV lower. r²SCAN then relaxed its atoms and its period. A real interface has many local structures, and this is only one. The alloy's order has two planes of pure Ge and two of half Ge in turn, which a trend with depth will follow.", "method": "Plane-wave PAW DFT in our DFT code, with waves that fade out about a cutoff of 510 eV and end at 561, the one k-point (¼, ¼, ¼) and 0.01 eV of Gaussian smearing. A model of springs sketched routes for this step, with its possible partners and the sides from which they meet. A learned potential followed those, and proposed 4 routes. The meta-GGA r²SCAN took a single point at each one's top, and relaxed the ends of the lowest 2, with all atoms free in a fixed lattice. It ran a climbing-image nudged elastic band of five inner images on 1 of them. The screened hybrid HSE06 then relaxed that route's ends and band again. The values in the double range-separated hybrid HISS are single points on HSE06's structures. A charge's periodic images are removed by this study's own solution of Komsa and Pasquarello's model for layered dielectrics. A band edge is the bulk's in the same functional, lined up by the potential in its layer. Every functional's start, top and end were solved with a search for lower electronic states. This is one step at one site of one model, and another mechanism can be lower. The energies have no vibrations, tunnelling or temperature.", "known_errors": "Against 10 measured activation energies of H₂'s reaction with dangling bonds and of the H's loss, with zero-point terms, HSE06 was 0.35 eV off on average (16% of their size). That missed our marks, but beat predicting no change between like cases. The others' mean misses were: HISS 0.36 eV (17%), r²SCAN 0.39 eV (18%). At the Si and Ge of a channel, its barriers counted from H₂ in the gas were on average 0.33 eV too low (21%), and its energies to free an H atom 0.48 eV too high (18%). Some of the measured barriers count from H₂ dissolved in the oxide, which could move that first error by 0.1 eV (6%) either way. Those are all in Si, SiGe, SiC or SiO₂, and no other material's, passivant's or step's energy was checked. This stack's HSE06 barrier for electrons from Si₀.₂₅Ge₀.₇₅ into amorphous SiO₂, as a mean over its interfaces, is 0.81 eV (26%) under one laboratory's measurement. In 162 cases drawn at random, a wider search from another seed found a top over 0.1 eV lower in r²SCAN for 11, by up to 1.05 eV (65% of its barrier). In 124 cases, VASP's r²SCAN barrier on the same structures differed by 0.01 eV on average (0.9%). A site alone was relaxed once from the clean stack's structure, with no search for lower forms. ", "notes": ["In HSE06 and r²SCAN H214 starts on Si97 alone, and not midway in a bond."], "conventions": "The reaction energy is the end's less the start's. Each is this route's own local minimum, with the reactants or the products side by side, and their lowest form can lie well under it. Atoms keep their numbers in the clean stack, but for added ones and the site's own H, which follow those, and z runs across the layers. Each near atom is given in one periodic image, so a bond may cross the cell's edge. An IAO charge is an atom's charge in our DFT code's intrinsic atomic orbitals. This thin cell's gap is wider than the bulk's, so it can hold a carrier on atoms that it would leave in a thick layer.", "bonds_in_HSE06": {"broken": ["Si97–H214", "Ge102–H213"], "formed": ["H213–H214"]}, "barrier_eV": {"HSE06": 0.45, "HISS": 0.58, "r²SCAN": 0.4}, "reverse_barrier_eV": {"HSE06": 0.86, "HISS": 0.92, "r²SCAN": 0.81}, "reaction_energy_eV": {"HSE06": -0.41, "HISS": -0.34, "r²SCAN": -0.4}, "eV over the neutral dangling bond alone, H₂ in the gas and an electron at the conduction edge of Si₀.₂₅Ge₀.₇₅": {"start": {"HSE06": -0.17, "HISS": -0.26, "r²SCAN": -0.08}, "top": {"HSE06": 0.28, "HISS": 0.32, "r²SCAN": 0.32}, "end": {"HSE06": -0.58, "HISS": -0.6, "r²SCAN": -0.48}}, "agreement_of_the_functionals": {"spread_of_the_barrier": "0.18 eV, or 40% of HSE06's barrier", "all_give_the_reaction_energy_one_sign": true}, "paths": {"HSE06": {"distance_along_it_angstrom": [0.0, 0.92, 2.43, 3.43, 4.4, 6.49, 7.25], "uncorrected_energy_eV": [0.0, 0.45, 0.16, 0.1, -0.01, -0.36, -0.4], "lengths_angstrom": {"Ge89–H214": [2.88, 2.86, 3.04, 3.65, 4.4, 6.06, 6.58], "Si97–H214": [1.5, 1.82, 2.67, 3.11, 3.64, 5.21, 5.69], "Ge102–H213": [1.53, 1.95, 2.31, 2.36, 2.41, 3.09, 3.44], "H213–H214": [1.59, 0.85, 0.75, 0.74, 0.74, 0.75, 0.74]}}, "r²SCAN": {"distance_along_it_angstrom": [0.0, 1.03, 2.44, 3.59, 5.17, 5.98, 7.17], "uncorrected_energy_eV": [0.0, 0.4, 0.13, 0.09, -0.16, -0.3, -0.4], "lengths_angstrom": {"Ge89–H214": [2.88, 2.82, 3.08, 3.88, 5.14, 5.77, 6.59], "Si97–H214": [1.51, 1.94, 2.73, 3.23, 4.26, 4.93, 5.69], "Ge102–H213": [1.53, 2.05, 2.35, 2.38, 2.58, 2.92, 3.46], "H213–H214": [1.59, 0.81, 0.75, 0.74, 0.74, 0.74, 0.74]}}}, "hydrogen's_vibrations_in_r²SCAN": {"moving_atoms_with_all_others_held": ["H213", "H214"], "harmonic_modes_per_cm": {"start": [582, 639, 644, 943, 1930, 2052], "top": ["32i", 416, 717, 753, 913, 3087], "end": [127, 217, 259, 334, 360, 4400]}, "zero_point_energy_to_add_eV": {"barrier": {"H": -0.056, "D": -0.04}, "reverse_barrier": {"H": 0.012, "D": 0.008}, "reaction_energy": {"H": -0.068, "D": -0.048}}}, "rates": {"about": "Estimates as (kT/h) exp(−barrier/kT), with any zero-point term above, and with no entropy or tunnelling. They are for atoms that already lie as at that end, so the supply of a reactant isn't in them. A barrier under 0.15 eV has none, nor has a path with no top between its ends, or an end that is held or that lies over a dip. The isotope ratio is from the harmonic partition functions of the modes above. An error of 0.1 eV is a factor of 18 at 125 °C, and of 6 at 400 °C.", "forward at 125 °C": {"log10_per_second": {"HSE06": 7.9, "HISS": 6.3, "r²SCAN": 8.6}, "spread_in_decades": 2.3, "rate_over_that_with_D_for_every_moving_H": 1.6}, "forward at 400 °C": {"log10_per_second": {"HSE06": 10.2, "HISS": 9.2, "r²SCAN": 10.6}, "spread_in_decades": 1.4, "rate_over_that_with_D_for_every_moving_H": 1.4}, "reverse at 125 °C": {"log10_per_second": {"HSE06": 1.9, "HISS": 1.1, "r²SCAN": 2.5}, "spread_in_decades": 1.4, "rate_over_that_with_D_for_every_moving_H": 1.9}, "reverse at 400 °C": {"log10_per_second": {"HSE06": 6.6, "HISS": 6.2, "r²SCAN": 7.0}, "spread_in_decades": 0.8, "rate_over_that_with_D_for_every_moving_H": 1.8}}, "electrons_in_HSE06": {"gap of Si₀.₂₅Ge₀.₇₅, eV": 0.83, "start": {"iao_charges": {"H213": -0.02, "H214": -0.18, "Ge102": -0.07, "Ge89": -0.12, "Si97": 0.56}, "localised orbitals over the valence edge of Si₀.₂₅Ge₀.₇₅": [{"eV": -0.05, "spin": "both", "filling": 1.0, "largest_shares": {"Ge100": 0.17, "Si97": 0.07, "H214": 0.07, "Si90": 0.06}}]}, "top": {"iao_charges": {"H213": 0.06, "H214": -0.12, "Ge102": -0.28, "Ge89": -0.12, "Si97": 0.56}, "localised orbitals over the valence edge of Si₀.₂₅Ge₀.₇₅": [{"eV": 0.2, "spin": "both", "filling": 1.0, "largest_shares": {"Ge102": 0.22, "H214": 0.1, "H213": 0.08, "Si94": 0.05}}]}, "end": {"iao_charges": {"H213": 0.0, "H214": 0.0, "Ge102": -0.32, "Ge89": -0.13, "Si97": 0.59}, "localised orbitals over the valence edge of Si₀.₂₅Ge₀.₇₅": [{"eV": -0.24, "spin": "both", "filling": 1.0, "largest_shares": {"Ge102": 0.29, "Si94": 0.07}}]}}, "ends_in_HSE06": {"start": [{"atom": "H213", "bonds_angstrom": {"Ge102": 1.531}}, {"atom": "H214", "bonds_angstrom": {"Si97": 1.505}}, {"atom": "Ge102", "bonds_angstrom": {"H213": 1.531, "Si105": 2.389, "Si94": 2.413, "Ge91": 2.492}, "bond_angles_degrees": [104.0, 104.4, 106.7, 108.6, 111.6, 120.4]}, {"atom": "Ge89", "bonds_angstrom": {"Si104": 2.388, "Si97": 2.406, "Ge83": 2.419, "Ge86": 2.463}, "bond_angles_degrees": [95.5, 105.6, 108.1, 110.2, 116.5, 118.1]}, {"atom": "Si97", "bonds_angstrom": {"H214": 1.505, "O195": 1.724, "Ge89": 2.406, "Si90": 2.442, "Ge100": 2.657}}], "end": [{"atom": "H213", "bonds_angstrom": {"H214": 0.744}}, {"atom": "H214", "bonds_angstrom": {"H213": 0.744}}, {"atom": "Ge102", "bonds_angstrom": {"Si105": 2.45, "Si94": 2.454, "Ge91": 2.536}, "bond_angles_degrees": [95.0, 97.0, 103.5]}, {"atom": "Ge89", "bonds_angstrom": {"Si104": 2.387, "Si97": 2.396, "Ge83": 2.448, "Ge86": 2.46}, "bond_angles_degrees": [92.4, 94.2, 109.7, 110.4, 118.2, 124.0]}, {"atom": "Si97", "bonds_angstrom": {"O195": 1.672, "Ge89": 2.396, "Si90": 2.427, "Ge100": 2.439}, "bond_angles_degrees": [95.0, 108.7, 108.7, 110.0, 113.2, 120.1]}]}, "near_atoms_in_HSE06_angstrom": {"start": {"H214": [0.01, -0.02, 0.05], "H213": [-1.12, 1.09, 0.15], "Si97": [1.01, -1.02, -0.46], "O195": [1.35, -1.53, 1.15], "O155": [1.63, 0.85, 2.05], "Ge102": [-2.12, 2.12, -0.38], "Ge89": [-0.6, -2.04, -1.93], "Si90": [2.14, 0.67, -1.82], "Si117": [2.34, -0.59, 1.99], "Si133": [1.68, 2.43, 1.9], "O158": [0.19, 3.02, 1.81], "O178": [-1.95, -1.53, 2.61], "O212": [-3.53, -1.23, 0.43], "Ge86": [-2.1, -0.56, -3.2], "O183": [3.78, -0.52, 1.27], "Si94": [-3.53, 0.87, -1.88], "O154": [-2.04, -3.4, 0.78], "Ge91": [-0.71, 3.68, -1.72], "Si104": [-1.62, -3.85, -0.76], "Ge100": [2.9, -2.86, -0.76], "Si127": [-1.33, -1.88, 4.07], "Si105": [-3.08, 3.41, 1.39], "H107": [3.31, -3.44, 0.6], "Ge83": [0.69, -3.43, -3.43], "O209": [-1.96, 4.48, 1.91], "O150": [-3.74, 2.77, 2.74], "O205": [-2.0, -0.9, 5.17], "O143": [-4.25, 4.21, 0.63], "O174": [-0.91, 3.3, 5.54], "O204": [-2.04, 1.29, 6.57]}, "top, those over 0.1 Å from the start": {"H213": [-0.61, 0.6, 0.03], "Si97": [1.22, -1.2, -0.6], "O195": [1.29, -1.49, 1.07], "Ge102": [-1.96, 1.97, -0.26], "O183": [3.73, -0.54, 1.19], "Ge100": [2.99, -2.94, -0.81]}, "end, those over 0.1 Å from the start": {"H214": [-1.03, 1.25, 3.8], "H213": [-1.01, 1.02, 3.09], "Si97": [1.31, -1.26, -0.74], "O195": [1.14, -1.32, 0.92], "Ge102": [-1.74, 1.76, -0.18], "Si117": [2.23, -0.55, 1.84], "O183": [3.66, -0.57, 1.08], "Si94": [-3.43, 0.96, -1.78], "Ge91": [-0.79, 3.61, -1.63], "Ge100": [3.04, -2.98, -0.84], "Si105": [-3.0, 3.26, 1.29], "H107": [3.24, -3.34, 0.63], "O150": [-3.79, 2.63, 2.6], "O143": [-4.15, 4.1, 0.5]}}, "run_times": ["r²SCAN relaxation in our DFT code (212 atoms): 55 s on 16 vCPUs (AMD EPYC).", "r²SCAN single point with a search for lower states in our DFT code, 5 runs (211 to 213 atoms): 140 to 393 s each on 16 vCPUs (AMD EPYC, AMD EPYC 9755, Intel Xeon).", "sketches of the reaction's routes from a model of springs: 5 s on 2 vCPUs (AMD EPYC).", "searches for saddles and their ends with a learned potential, and not DFT (213 atoms): 92 s on one shared H100.", "r²SCAN single point in our DFT code, 4 runs (213 atoms): 57 to 108 s each on 16 vCPUs (AMD EPYC, Intel Xeon).", "r²SCAN relaxation of a reaction's end in our DFT code, 5 runs (211 to 213 atoms): 114 to 230 s each on 16 vCPUs (AMD EPYC, AMD EPYC 9755, Intel Xeon).", "r²SCAN elastic band in our DFT code (213 atoms): 1,366 s on 16 vCPUs (Intel Xeon 6975P-C).", "HSE06 relaxation in our DFT code (212 atoms): 328 s on 16 vCPUs (AMD EPYC).", "HSE06 single point with a search for lower states in our DFT code, 2 runs (211 to 212 atoms): 38 to 41 s each on one H200.", "HSE06 relaxation of a reaction's end in our DFT code, 2 runs (213 atoms): 326 to 636 s each on 16 vCPUs (Intel Xeon 6975P-C).", "HSE06 elastic band in our DFT code (213 atoms): 5,725 s on 32 vCPUs (Intel Xeon).", "HSE06 single point with a search for lower states in our DFT code, 3 runs (213 atoms): 695 to 2,122 s each on 32 vCPUs (AMD EPYC, Intel Xeon).", "HSE06 relaxation of a reaction's end in our DFT code (211 atoms): 23 s on one H100.", "HISS single point with a search for lower states in our DFT code, 3 runs (213 atoms): 767 to 2,310 s each on 32 vCPUs (AMD EPYC, Intel Xeon).", "HISS single point with a search for lower states in our DFT code (212 atoms): 64 s on one H100.", "HISS single point with a search for lower states in our DFT code (211 atoms): 73 s on one H200.", "r²SCAN displacements of hydrogen in our DFT code, 3 runs (213 atoms): 458 to 973 s each on 16 vCPUs (AMD EPYC, Intel Xeon)."]}